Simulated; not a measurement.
{"formula": "Au5Zn2", "space_group": "C2/c", "property": "electric field gradients and quadrupole couplings", "method": {"name": "r²SCAN", "program": "dft", "known_error": "These runs use's own PAW data, which differ from the ground state's."}, "notes": ["The gradients are for atoms at rest. Vzz is the tensor's principal value of largest size. A coupling is the size of eQVzz/h, for the isotope's tabulated quadrupole moment Q (Stone, IAEA, INDC(NDS)-0833, 2021). A site's number counts its element's sites in the structure's order.", "Spin–orbit coupling is left out, which can move the gradients at and beside Au. In our tests it moved some heavy elements' by next to nothing, and Bi's in Bi₂Se₃ by over half."], "caution": "Some of these results are doubtful; see the notes after them.", "values": {"sites": {"Au1": {"Vzz_1e21_V_per_m2": 12.7, "asymmetry": 0.55, "Vzz_axis": "along b", "isotope": "197Au", "quadrupole_coupling_size_MHz": 168, "highest_NQR_line_MHz": 88.0}, "Au2": {"Vzz_1e21_V_per_m2": 9.15, "asymmetry": 0.8, "Vzz_axis": "at 41° to its shortest bond (to Zn)", "isotope": "197Au", "quadrupole_coupling_size_MHz": 121, "highest_NQR_line_MHz": 66.6}, "Au3": {"Vzz_1e21_V_per_m2": 6.04, "asymmetry": 0.66, "Vzz_axis": "at 56° to its shortest bond (to Zn)", "isotope": "197Au", "quadrupole_coupling_size_MHz": 79.9, "highest_NQR_line_MHz": 42.8}, "Zn": {"Vzz_1e21_V_per_m2": 1.9, "asymmetry": 0.89, "isotope": "67Zn", "quadrupole_coupling_size_MHz": 5.6, "highest_NQR_line_MHz": 1.51}}}, "structure": {"cell": {"a": 12.861, "b": 4.922, "c": 7.365, "beta": 94.02}, "sites": [["Au", "4e", 0, 0.2343, 0.25], ["Au", "8f", 0.1229, 0.1751, 0.9486], ["Au", "8f", 0.2184, 0.3462, 0.3192], ["Zn", "8f", 0.0828, 0.3191, 0.5964]], "relaxed_in": "r²SCAN", "starting_structure": "a calculated one from the Alexandria database"}, "ground_state": {"method": "r²SCAN", "program": "dft", "energy_above_hull_meV_per_atom": 17, "magnetic_order": "none"}, "notes_on_the_results": {"notes": ["At Au3, a coarser mesh of k-points changes the gradient by 8%.", "By Löwdin's projections in the DFT code, Au1's d orbitals hold 9.78 electrons, and dxy + dx²−y² − (dxz + dyz)/2 − dz² is −0.02, with z along the axis of Vzz; Au2's d orbitals hold 9.78 electrons, and dxy + dx²−y² − (dxz + dyz)/2 − dz² is −0.01, with z along the axis of Vzz; Au3's d orbitals hold 9.78 electrons, and dxy + dx²−y² − (dxz + dyz)/2 − dz² is −0.01, with z along the axis of Vzz. These counts move charge from anions to cations, so they compare only between sites with like neighbours, and to about 0.03 electron. A positive imbalance makes Vzz more positive, but uneven p orbitals, which aren't counted, often outweigh it.", "The gradient at Au1, Au2 and Au3 is less sure than the known error says. Those of linear gold(I) were 11 to 38% too small, and those of square-planar gold(III) up to 1.9 mm/s off, most of all where the measured one is near zero.", "At Zn, a coarser mesh of k-points may change the gradient by up to a quarter, or by 0.04 × 10²¹ V/m² where it is small.", "Where the asymmetry is near 1, Vzz's sign and axis say little."]}, "run_times": {"this_property": ["r²SCAN single point with electric field gradients (14 atoms, 900 k-points): 60 s on 16 vCPUs (Intel Xeon).", "r²SCAN single point with electric field gradients on a coarser k-mesh as a check (14 atoms, 400 k-points): 74 s on 4 vCPUs (Intel Xeon).", "r²SCAN single point (14 atoms, 400 k-points): 58 s on 16 vCPUs (Intel Xeon).", "Together these used 36 vCPU-minutes."]}}